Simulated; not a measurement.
{"film": "amorphous InGaZnO₄", "defect": "one H in an oxygen vacancy", "method": "Plane-wave PAW DFT in VASP 6.6.1, with the potentials In_d, Ga_d_GW, Zn, O and H, at 450 eV, in a periodic amorphous cell of about 72 metal atoms, made self-consistent at the one k-point (¼, ¼, ¼). Each run begins with a rough one in PBEsol, which in a charged cell gives a BRMIX warning, as it starts from neutral atoms. Every run is a single point at a structure that r²SCAN relaxed in our DFT code, in a cell that a learned potential had quenched. A defect's structure is a minimum from a search about one site. It needn't be the lowest there, nor its charge the stable one. The cell has one defect for about 100 O, and a uniform background cancels any charge. Its O are matched to the perfect film's by the least movement, which also names any vacant site, and a distance from the defect is from the nearest of that site and its H. r²SCAN and LAK are meta-GGAs, and HSE06 is a screened hybrid. A hyperfine coupling, as ESR or ENDOR sees it, is between the cell's one unpaired electron and a nucleus, with the atoms at rest, scalar relativity and no spin–orbit coupling. It has an isotropic (Fermi contact) part and a dipolar one, and its principal values include both. The core's polarisation is included for O, and left out for the metals. The nuclear g-factors are 5.586 for ¹H, −0.758 for ¹⁷O, 1.231 for ¹¹⁵In, 1.344 for ⁶⁹Ga and 0.350 for ⁶⁷Zn, from PySCF's table. An atom's spin is that within its own sphere, so the atoms' spins add up to less than one, and H's small sphere holds only about 37% of a neutral H atom's. The spread is the share of the atoms over which the spin lies, by the participation ratio of their spins' sizes. The pattern's standard deviation is that in field of all the ESR lines together, resolved splittings included, from the couplings of all the cell's In, Ga and H, taken as those isotopes, over all directions, at a g of 2 and in a much greater field. It isn't one line's width, and where one nucleus gives most of it, ESR may see separate lines. In, Ga and Zn count as bonded to O within 2.65, 2.35 and 2.5 Å, and to H within 2.45, 2.2 and 2.25, and H to O within 1.3.", "film's_making": "The film is modelled by 8 cubic, periodic and stoichiometric cells of 168 atoms, with no surface and no hydrogen of their own. A learned potential cooled each from a melt, at 10 K/ps from 1,900 to 700 K, at no pressure. r²SCAN relaxed the cells to zero pressure, though a cube keeps a shear stress of about 1 GPa, and aged them: it put a vacancy (neutral, and +2) or a proton at each O, or a hydride beside each metal atom, relaxed, undid that and relaxed again, and kept any form that was over 0.04 eV lower with no O–O or metal–metal bond. A wider search can still find lower ones. A sputtered or ALD film isn't made so, and its structure may differ.", "known_errors": "Such a form is almost never the stable one, and many sites have none. Of about 2,100, 99% lay over the mean of the two neighbouring charges in HSE06, and a neutral H atom by 1.7 to 3.2 eV. In eight small radicals in r²SCAN, each element's largest principal values were on average within 3% of those of PySCF with all electrons. In another, whose spin lies in a p orbital of O, r²SCAN's isotropic part there was 50% too large, and HSE06's 4%. At a Zn with spin in its d shell, the core's term that is left out can exceed the isotropic coupling. In six defects' cells in r²SCAN, four k-points moved the largest isotropic coupling by at most 3%, though in three the gap closed, so a larger cell, which wasn't tried, might not hold the electron so. LAK's and HSE06's values are at r²SCAN's structure, and would differ at their own. No second code has repeated a film.", "lab_check": "Against the largest principal values at ten nuclei, of interstitial Zn in ZnSe, H in CaF₂, muonium in MgO and the radicals ZnH, GaO and InO, HSE06's median miss was 5%, with eight within 30%, which passes our bars of 15% and three quarters. r²SCAN's was 5%, and LAK's 6%. But the only Ga and In among them, in GaO and InO, were 46 and 68% too small in HSE06, 30 and 44% in r²SCAN, and 10 and 12% in LAK. We found no measured coupling of a vacancy, or in a film.", "series": "Hyperfine couplings: single H atoms in oxygen vacancies in amorphous InGaZnO₄", "cell": {"name": "cell 4, site 162", "atoms_with_no_defect": "In24 Ga24 Zn24 O96", "side_Å": 12.96, "film's_density_g/cm³": 5.84}, "charge": "0", "hydrogen_is": "H on metal", "metals_about_the_vacant_site_in_the_perfect_film": "InGaZn", "atoms_within_4_Å_of_the_defect_or_described_below,_by_their_numbers_in_this_cell,_xyz_in_Å": "the vacant site: -0.63 1.25 -1.27; H 167: 0.00 0.00 0.00; Ga 26: -1.22 -0.22 -0.93; O 112: 1.68 0.15 0.55; In 5: -1.97 2.36 -1.69; Ga 27: 1.70 1.88 -0.30; O 95: 1.91 0.90 -1.91; Zn 56: 0.49 -2.36 1.13; Ga 28: 2.37 -0.77 -1.20; O 114: 1.01 3.50 -0.99; O 163: -1.74 3.37 0.23; O 79: -2.78 -0.53 0.08; O 128: 1.43 -2.36 -0.70; O 86: -1.29 -1.75 -1.96; In 6: 0.38 1.00 2.75; O 159: 0.80 2.55 1.34; O 75: -2.50 1.54 -3.71; O 148: -1.38 -1.99 1.96; O 157: -1.72 0.99 2.47; O 126: -1.26 3.91 -2.93; Ga 41: -2.78 -0.51 2.03; O 73: -3.96 2.21 -0.95; Ga 39: -0.03 4.21 0.55; Zn 62: 2.13 1.21 -3.79; In 12: 3.39 -0.48 1.68; In 20: 0.75 4.44 -2.82; O 78: 2.11 -2.15 2.35; Zn 58: -3.08 -2.12 -1.32; In 10: -2.42 3.41 -4.64; In 11: -0.33 -3.61 -1.74; In 13: -4.01 0.23 -4.04", "about_this_form": ["This form is a minimum in r²SCAN, but not in HSE06. Relaxing it in HSE06 in our DFT code led to another structure, with a move of 0.5 Å. All values here, HSE06's included, are at r²SCAN's structure.", "A wider search in r²SCAN has since found a lower form at this site and charge."], "electrons": "one more than O²⁻, OH⁻, H⁻ and H₂ need", "spin's_spread": {"r²SCAN": 0.048, "LAK": 0.047, "HSE06": 0.043}, "atom_with_the_most_spin_in_its_sphere": {"r²SCAN": "In 5", "LAK": "In 5", "HSE06": "In 5"}, "nuclei,_which_are_any_H_and_the_atoms_with_the_most_spin_or_contact_density": [{"nucleus": "¹H of atom 167", "neighbours_(and_how_many_O_each_metal_has)": "Ga at 1.55 Å (2 O); nearest O at 1.77 and 2.83 Å", "spin_in_s,_p_and_d": {"r²SCAN": "0.070 0.001 0.000", "LAK": "0.069 0.001 0.000", "HSE06": "0.068 0.001 0.000"}, "isotropic_coupling_MHz": {"r²SCAN": 278, "LAK": 270, "HSE06": 265}, "principal_values_MHz": {"r²SCAN": [274, 275, 284], "LAK": [267, 268, 277], "HSE06": [262, 262, 271]}}, {"nucleus": "¹¹⁵In of atom 5", "neighbours": "O at 2.12, 2.13, 2.18 and 2.24 Å; nearest metal Ga at 2.79 Å", "from_the_defect_Å": 1.79, "in_the_perfect_film": "O at 2.06, 2.10, 2.11, 2.19 and 2.21 Å; nearest metal Ga at 3.01 Å", "moved_from_there_Å": 0.29, "spin_in_s,_p_and_d": {"r²SCAN": "0.070 0.074 0.012", "LAK": "0.075 0.085 0.009", "HSE06": "0.083 0.077 0.013"}, "isotropic_coupling_MHz": {"r²SCAN": 2115, "LAK": 2123, "HSE06": 2261}, "principal_values_MHz": {"r²SCAN": [2032, 2038, 2276], "LAK": [2032, 2038, 2298], "HSE06": [2170, 2176, 2437]}}, {"nucleus": "⁶⁹Ga of atom 26", "neighbours": "O at 1.85 and 1.89 Å; H at 1.55 Å; nearest metal Zn at 2.69 Å", "from_the_defect_Å": 1.55, "in_the_perfect_film": "O at 1.81, 1.85, 1.86 and 1.87 Å; nearest metal Zn at 2.71 Å", "moved_from_there_Å": 0.56, "spin_in_s,_p_and_d": {"r²SCAN": "0.003 0.122 0.016", "LAK": "0.003 0.119 0.017", "HSE06": "0.004 0.130 0.016"}, "isotropic_coupling_MHz": {"r²SCAN": -5, "LAK": -45, "HSE06": -7}, "principal_values_MHz": {"r²SCAN": [-84, -91, 160], "LAK": [127, -127, -136], "HSE06": [-87, -94, 160]}}, {"nucleus": "¹⁷O of atom 75", "neighbours_(and_how_many_O_each_metal_has)": "In at 2.02 Å (4 O), In at 2.10 Å (6 O), In at 2.24 Å (4 O)", "from_the_defect_Å": 3.09, "in_the_perfect_film": "In at 2.02 Å (4 O), In at 2.09 Å (6 O), In at 2.21 Å (5 O)", "moved_from_there_Å": 0.11, "spin_in_s,_p_and_d": {"r²SCAN": "0.007 0.056 0.000", "LAK": "0.007 0.059 0.000", "HSE06": "0.007 0.055 0.000"}, "isotropic_coupling_MHz": {"r²SCAN": -62.9, "LAK": -65.5, "HSE06": -61.9}, "principal_values_MHz": {"r²SCAN": [-52.1, -52.4, -84.3], "LAK": [-55.1, -55.2, -86.2], "HSE06": [-51.0, -51.3, -83.5]}}, {"nucleus": "¹⁷O of atom 112", "neighbours_(and_how_many_O_each_metal_has)": "Ga at 1.93 Å (5 O), Ga at 2.09 Å (5 O), In at 2.14 Å (5 O); H at 1.77 Å", "from_the_defect_Å": 1.78, "in_the_perfect_film": "Ga at 1.86 Å (4 O), Zn at 1.97 Å (5 O), In at 2.21 Å (6 O)", "moved_from_there_Å": 1.36, "spin_in_s,_p_and_d": {"r²SCAN": "0.004 0.057 0.000", "LAK": "0.004 0.054 0.000", "HSE06": "0.004 0.048 0.000"}, "isotropic_coupling_MHz": {"r²SCAN": -35.9, "LAK": -37.4, "HSE06": -31.7}, "principal_values_MHz": {"r²SCAN": [-24.7, -24.9, -58.1], "LAK": [-27.4, -27.8, -57.1], "HSE06": [-22.2, -22.4, -50.4]}}, {"nucleus": "¹¹⁵In of atom 11", "neighbours": "O at 2.10, 2.13, 2.15, 2.23, 2.26 and 2.40 Å; nearest metal Zn at 3.07 Å", "from_the_defect_Å": 4.02, "in_the_perfect_film": "O at 2.07, 2.12, 2.17, 2.25, 2.26 and 2.37 Å; nearest metal Zn at 3.09 Å", "moved_from_there_Å": 0.07, "spin_in_s,_p_and_d": {"r²SCAN": "0.002 0.002 0.001", "LAK": "0.002 0.002 0.001", "HSE06": "0.002 0.001 0.001"}, "isotropic_coupling_MHz": {"r²SCAN": 70.1, "LAK": 61.1, "HSE06": 56.6}, "principal_values_MHz": {"r²SCAN": [68.1, 68.1, 74.2], "LAK": [58.9, 58.9, 65.6], "HSE06": [54.7, 54.7, 60.4]}}, {"nucleus": "¹¹⁵In of atom 10", "neighbours": "O at 2.10, 2.13, 2.15, 2.18, 2.29 and 2.31 Å; nearest metal Zn at 3.10 Å", "from_the_defect_Å": 4.4, "in_the_perfect_film": "O at 2.09, 2.14, 2.16, 2.20, 2.27 and 2.27 Å; nearest metal Zn at 3.08 Å", "moved_from_there_Å": 0.07, "spin_in_s,_p_and_d": {"r²SCAN": "0.003 0.000 0.001", "LAK": "0.002 0.000 0.001", "HSE06": "0.002 0.000 0.001"}, "isotropic_coupling_MHz": {"r²SCAN": 75.6, "LAK": 60.0, "HSE06": 60.4}, "principal_values_MHz": {"r²SCAN": [74.0, 74.3, 78.4], "LAK": [58.2, 58.4, 63.3], "HSE06": [59.0, 59.4, 62.9]}}, {"nucleus": "¹¹⁵In of atom 13", "neighbours": "O at 2.02, 2.08, 2.08 and 2.18 Å; nearest metal Ga at 3.32 Å", "from_the_defect_Å": 4.49, "in_the_perfect_film": "O at 2.02, 2.07, 2.09 and 2.18 Å; nearest metal Ga at 3.34 Å", "moved_from_there_Å": 0.08, "spin_in_s,_p_and_d": {"r²SCAN": "0.002 0.001 0.000", "LAK": "0.001 0.001 0.000", "HSE06": "0.001 0.001 0.000"}, "isotropic_coupling_MHz": {"r²SCAN": 47.6, "LAK": 28.8, "HSE06": 37.6}, "principal_values_MHz": {"r²SCAN": [45.1, 45.5, 52.2], "LAK": [26.3, 26.8, 33.3], "HSE06": [35.2, 35.6, 41.9]}}], "ESR_pattern's_standard_deviation_mT": {"whole": {"r²SCAN": 217.8, "LAK": 218.5, "HSE06": 232.7}, "without_the_nucleus_that_adds_most": {"r²SCAN": 13.7, "LAK": 11.9, "HSE06": 11.7}}, "run_times": ["r²SCAN single point with spin, and hyperfine couplings, in VASP (168 atoms): 1,866 s on 16 vCPUs (Intel Xeon).", "LAK single point with spin, and hyperfine couplings, in VASP (168 atoms): 1,426 s on 16 vCPUs (Intel Xeon).", "HSE06 single point with spin, and hyperfine couplings, in VASP (168 atoms): 4,971 s on 32 vCPUs (AMD EPYC)."]}